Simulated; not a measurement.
{"step": "WOCl4* + Zn* → WOCl3* + ZnCl*", "face": "W(110)", "about": "Part of a network of reactions for the thermal atomic layer deposition of W on itself. The slab was cut from the crystal at rev-vdW-DF2's lattice (a = 3.172 Å), and is 6.7 Å thick, with its lowest 50% of atoms held. In rev-vdW-DF2's tests of this slab with Cl, CO and an adatom, a finer k-mesh than the energies' moved an energy of adsorption by up to 0.04 eV (2.1%), a wider cell (where the site was the same) by 0.010 eV (0.5%), and more held layers by 0.02 eV (0.8%), where the percentages are of those energies' mean size.", "method": "Plane-wave PAW DFT in our DFT code. rev-vdW-DF2 made the structures and vibrations, from starts that learned potentials proposed, and r²SCAN+rVV10, optB88-vdW and RPBE are single points on those structures. optB88-vdW is close kin to rev-vdW-DF2, so their agreement shows little, and RPBE has no dispersion, so it binds large fragments too weakly. A star marks what is adsorbed. Each fragment is alone in its cell on a clean face, where a film that grows is crowded and rough. Energies are electronic, with no zero-point energy unless they say so. The slab is W64, with its lowest 32 atoms held, in a cell of 1.14 nm² by 25 Å, with a dipole correction. Its k-mesh is 3×3 for structures and 3×3 for energies, which are extrapolated from a Gaussian smearing of 0.2 eV. Each energy had a search for lower electronic states. rev-vdW-DF2's also tested for a magnet, and the other methods have spin only where it found one. Wavenumbers are with the slab held still, so by the reduced mass the stretch of a bond to one of its atoms is too low, by up to about half where that atom is much the lighter. Reactants and products are each at their lowest found, and apart, from runs that aren't among those timed here. For a metal complex that any cycle doses, a whole silane, H2, O2, O3 and N2O, that is only among the forms in which it lands from the gas. Atoms count as bonded within 1.22 times the sum of their covalent radii plus 0.1 Å, and hollows of different stacking aren't told apart.", "search": "The learned potential PET-MAD began 18 scans and 40 guesses with the bonds half made, and refined the lowest, which it also tried at 24 other places. Another learned potential climbed from 32 copies of the lowest tops. DFT tried 1 of the lowest paths, and a lower one may exist. Moves between sites and conformers are taken to be faster than the step. One calculator jumped between all these structures, which is the likely cause of any warning on its trajectory's energy.", "known_errors": ["Against 15 barriers of small molecules on Ru, Rh, Ir and NiAl, derived from measurements (three are those of functionals that match molecular beams, one of them RPBE), the mean absolute error was 0.41 eV (46% of the mean size) in rev-vdW-DF2, 0.50 (55%) in r²SCAN+rVV10, 0.35 (39%) in optB88-vdW and 0.16 (18%) in RPBE. On average rev-vdW-DF2 put the 7 from the gas 0.56 eV (77%) too low, the 5 splittings on the surface 0.29 eV (31%) too low and the 3 recombinations 0.28 eV (22%) too high. In rev-vdW-DF2, 29 differences between them of over 0.2 eV (0.87 on average) were 58% off, and 86% had the right sign. So rev-vdW-DF2 missed our pass mark (0.2 eV and 25%, with differences under 50% off and 85% right in sign). RPBE met it. Trends between faces are barely tested. No measured case had a halogen, a precursor or a large ligand, or was on Mo or a silicide.", "In all 26 whole reactions that were checked against tabulated enthalpies (of metal halides, carbonyls and RuO₄), all four methods put the way from the gaseous precursor to the film too far uphill, by a mean 1.6 to 1.9 eV a molecule (47% to 57% of the mean size). Their spread doesn't show this error, and how it's shared among the steps is unknown.", "A random 162 steps were searched again on PET-MAD alone, about three times as hard and from another seed. In rev-vdW-DF2 its top was over 0.1 eV lower (about 14% of a typical barrier) in 24, and that much higher in 11. Only 10 of the lower ones were converged saddles that lead to the products, and those were at most 0.5 eV lower.", "As a test of the program alone, VASP made r²SCAN+rVV10 single points on the same structures for 1099 steps of smaller fragments without spin. Its barriers differed from our DFT code's by a mean 0.004 eV (0.6% of their mean size), and by at most 0.03."], "outcome": "On the lowest proposed path DFT couldn't converge this step's saddle, so the barrier is only an estimate, which may be too high or too low. The top is no stationary point: DFT relaxed it with its reacting coordinates held where PET-MAD's path was highest, and with springs on any other bond within the adsorbate that was about to part. ", "reaction_energy_eV": {"rev-vdW-DF2": -0.69, "r²SCAN+rVV10": -0.69, "optB88-vdW": -0.76, "RPBE": -0.98, "range": "0.29 eV, 37% of their mean size (0.07 eV without RPBE)", "signs": "agree"}, "in_rev-vdW-DF2": {"apart": {"WOCl4*": "W to 4 W; Cl to 1 W (×3); O to 3 W", "Zn*": "Zn to 4 W", "WOCl3*": "W to 4 W; Cl to 1 W (×2); O to 1 W", "ZnCl*": "Zn to 3 W; Cl to 1 W"}, "at_the_top": {"bonds_to_the_slab_Å": {"W1–W(s)": [2.63, 2.81, 2.9, 3.06], "Cl2–W(s)": [2.51, 2.61, 2.63], "Cl3–W(s)": [2.45], "Cl4–W(s)": [2.5], "O6–W(s)": [1.97], "Zn7–W(s)": [2.65, 2.69, 3.01]}, "own_bonds_Å": {"W1–Cl3": 2.6, "W1–Cl4": 2.39, "W1–Cl5": 2.35, "W1–O6": 1.88}, "bader_charge_e": -1.68, "bader_charges_e": {"W1": 1.4, "Cl2": -0.6, "Cl3": -0.58, "Cl4": -0.51, "Cl5": -0.53, "O6": -0.98, "Zn7": 0.11}, "work_function_eV": {"clean": 5.02, "with_it": 5.24}, "d_band_centre_of_the_bonded_atoms_when_clean_eV": 0.0, "largest_move_of_a_slab_atom_Å": 0.22, "wavenumbers_cm-1": "37 49 61 64 68 77 99 125 129 135 145 158 171 196 220 236 269 281 327 450 611", "structure_Å": "W1 0.00 0.00 2.18; Cl2 2.27 2.05 1.96; Cl3 -2.16 1.38 2.57; Cl4 -1.46 -1.86 2.51; Cl5 0.41 0.65 4.40; O6 1.53 -1.10 2.17; Zn7 5.20 2.34 2.19; W(s) -1.15 -1.45 0.06; W(s) -1.96 1.18 0.14; W(s) 1.63 -1.38 0.22; W(s) 0.72 1.28 0.00; W(s) 2.55 3.81 0.03; W(s) 3.54 1.15 -0.01; W(s) 5.33 3.81 -0.01; W(s) 6.25 1.17 0.00"}}, "notes": ["In RPBE the top lies below the reactants or the products, so the barrier is only the rise to the higher of those."], "run_times": ["a search for a fragment's poses with the learned potential PET-MAD (70 atoms): 774 s on 16 vCPUs (AMD EPYC).", "a search for a step's saddles with the learned potential PET-MAD (71 atoms): 1,019 s on 16 vCPUs (AMD EPYC).", "rev-vdW-DF2 search for a saddle and its ends in our DFT code, with the learned potential PET-MAD choosing the steps (71 atoms): 1,623 s on 16 vCPUs (AMD EPYC).", "rev-vdW-DF2 relaxation of a slab in our DFT code (64 atoms): 78 s on 16 vCPUs (Intel Xeon).", "rev-vdW-DF2 single point on a slab in our DFT code, with a search for lower electronic states, 3 runs (64 to 71 atoms): 122 to 436 s each on 16 vCPUs (AMD EPYC, Intel Xeon).", "r²SCAN+rVV10 single point on a slab in our DFT code, with a search for lower electronic states, 2 runs (64 to 71 atoms): 151 to 201 s each on 16 vCPUs (AMD EPYC).", "optB88-vdW single point on a slab in our DFT code, with a search for lower electronic states, 2 runs (64 to 71 atoms): 45 to 243 s each on 16 vCPUs (AMD EPYC, Intel Xeon).", "RPBE single point on a slab in our DFT code, with a search for lower electronic states, 2 runs (64 to 71 atoms): 29 to 52 s each on 16 vCPUs (AMD EPYC).", "searches for saddles and their ends with a learned potential, and not DFT (71 atoms): 29 s on one shared H100.", "rev-vdW-DF2 force constants of an adsorbate by finite differences in our DFT code, 2 runs (71 atoms): 791 to 871 s each on 16 vCPUs (AMD EPYC)."]}